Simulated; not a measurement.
{"formula": "Hf6Fe5Ga", "space_group": "Immm", "property": "relaxed structure and formation energy", "method": {"name": "r²SCAN", "program": "our DFT code", "known_error": "On magnetic metals in our tests, it missed measured formation enthalpies by 0.08 eV per atom and volumes by 2% on average. Its competing phases and elements may have used any of our builds. Put on one zero, their energies agreed within 0.13 meV per atom in nine of ten, but about one magnetic run in fifty ended in another state."}, "notes": ["A learned potential took the relaxation's first steps, and DFT finished it. No distortion of lower symmetry was looked for, except any that an order of spins or orbitals brings, so the crystal may be unstable against one.", "The values with spin–orbit coupling rest on a further run, with no atom moved and the spins started along c. All the others leave it out. In our tests on six compounds, our DFT code and VASP differed by 0.01 eV per atom on average in the coupling's effect on the formation energy.", "The hull is built from a list of measured and predicted phases of these elements, in the same method. Most of those were relaxed by a learned potential and then loosely by DFT, which in a few left the potential's cell as it was.", "In our tests the cohesive energies of 22 transition metals missed by 0.4 eV per atom on average, and a compound carries its elements' errors in proportion.", "The states at the Fermi level are averaged over about 0.1 eV.", "A label such as Hf1 counts that element's sites, in the structure's order.", "The formation energy is relative to hcp Hf, ferromagnetic bcc Fe and α-Ga.", "Our list of phases has no other structure of this formula, so none was compared.", "r²SCAN puts the magnetic metals Cr, Fe and Co too low in energy beside many of their compounds, so one that has been made can seem unstable, most of all where that element is among its competing phases. In our tests, the formation energies of CoSb, Co₂P, Zr₂Co, HfCo₂, FeGe, FeSi and Cr₃Si lay about 0.1 to 0.2 eV per atom above measured ones, but those of Pt's alloys with Cr or Fe (CrPt₃, FePt, FePt₃ and Fe₃Pt) lay about as far below.", "r²SCAN can give a metal moments that are too large, or that the real one lacks, and can choose the wrong order."], "caution": "Some of these results are doubtful; see the notes after them.", "structure": {"cell": {"a": 4.516, "b": 6.319, "c": 13.524}, "sites": [["Hf", "4g", 0, 0.2395, 0], ["Hf", "8l", 0, 0.2548, 0.3296], ["Fe", "2b", 0, 0.5, 0.5], ["Fe", "4i", 0, 0, 0.168], ["Fe", "4j", 0.5, 0, 0.3387], ["Ga", "2c", 0.5, 0.5, 0]], "relaxed_in": "r²SCAN", "before_relaxation": {"source": "a calculated one from the Alexandria database", "space_group": "Immm", "cell": {"a": 4.475, "b": 6.389, "c": 13.439}, "sites": [["Hf", "4g", 0, 0.2396, 0], ["Hf", "8l", 0, 0.2546, 0.3297], ["Fe", "2b", 0, 0.5, 0.5], ["Fe", "4i", 0, 0, 0.1676], ["Fe", "4j", 0.5, 0, 0.3355], ["Ga", "2c", 0.5, 0.5, 0]]}}, "values": {"formation_energy_eV_per_atom": -0.172, "energy_above_hull_meV_per_atom": 104, "cohesive_energy_eV_per_atom": 5.53, "band_gap_eV": 0.0, "states_at_fermi_level_per_eV_per_atom": 0.45, "unenhanced_sommerfeld_coefficient_mJ_per_K2_per_mol_of_atoms": 1.05, "density_g_per_cm3": 12.22, "volume_Å3_per_atom": 16.08, "magnetic_order": "antiferromagnetic", "kind_of_order_is_decided_in_this_method": false, "net_moment_μB_per_formula_unit": 0.0, "formation_energy_with_spin_orbit_eV_per_atom": -0.185, "band_gap_with_spin_orbit_eV": 0.0, "states_at_fermi_level_with_spin_orbit_per_eV_per_atom": 0.45, "dimensions_of_bonding": 3, "is_polar": false, "nearest_neighbours_Å": {"Hf–Fe": 2.71, "Hf–Ga": 2.79}, "neighbours": {"Hf1": "6 Fe (2 at 2.72 and 4 at 2.73 Å), 2 Ga at 2.79 Å and 6 Hf (1 at 3.03, 4 at 3.23 and 1 at 3.29 Å)", "Hf2": "7 Fe at 2.71 to 2.78 Å, 1 Ga at 2.81 Å and 6 Hf at 3.10 to 3.23 Å", "Fe1": "8 Hf (4 at 2.72 and 4 at 2.78 Å), 2 Ga at 3.16 Å and 4 Fe at 3.20 Å", "Fe2": "8 Hf (2 at 2.71, 2 at 2.73 and 4 at 2.74 Å) and 6 Fe (2 at 3.16, 2 at 3.20 and 2 at 3.23 Å)", "Fe3": "8 Hf (2 at 2.73, 2 at 2.75 and 4 at 2.78 Å), 2 Ga at 3.14 Å and 4 Fe (2 at 3.16 and 2 at 3.23 Å)", "Ga": "8 Hf (4 at 2.79 and 4 at 2.81 Å) and 6 Fe (4 at 3.14 and 2 at 3.16 Å)"}, "lowest_mixture_of_other_formulas": [{"formula": "HfFe2", "space_group": "Fd-3m", "share_of_atoms": 0.625, "formation_energy_eV_per_atom": -0.256, "structure_is_from": "the Materials Project"}, {"formula": "Hf2Ga", "space_group": "I4/mcm", "share_of_atoms": 0.25, "formation_energy_eV_per_atom": -0.466, "structure_is_from": "the Materials Project"}, {"formula": "Hf", "share_of_atoms": 0.125}], "energy_above_that_mixture_meV_per_atom": 104}, "notes_on_the_results": {"notes": ["The magnetic order is undecided, since the lowest states are too close to rank with confidence."]}, "run_times": {"relaxation_and_ground_state": ["The learned potential PET-OMat, first guess at the structure, which DFT may not use (12 atoms): 11 s on 4 vCPUs (AMD EPYC).", "Our DFT code, r²SCAN single point, 3 runs (12 atoms, spin-polarised): from 88 s (48 k-points) to 2.2 min (144 k-points, light settings) on 4 vCPUs (Intel Xeon), summing to 5.7 min.", "Our DFT code, r²SCAN relaxation, 6 runs (spin-polarised): from 32 s (12 atoms, 192 k-points, 6 steps) to 2.2 min (24 atoms, 108 k-points, 5 steps) on 16 vCPUs, summing to 7.3 min.", "Our DFT code, r²SCAN single point, 15 runs (12 atoms, light settings): from 18 s (160 k-points) to 3.4 min (160 k-points, spin-polarised) on 4 vCPUs (Intel Xeon), summing to 21 min.", "Our DFT code, r²SCAN single point, 23 runs (spin-polarised): from 17 s (24 atoms, 80 k-points, light settings) to 2.9 min (24 atoms, 240 k-points) on 16 vCPUs, summing to 24 min.", "Our DFT code, r²SCAN single point with band energies (24 atoms, 240 k-points, bands at 138 k-points, spin-polarised): 3.4 min on 16 vCPUs (Intel Xeon).", "Our DFT code, r²SCAN single point with density of states (24 atoms, 64 k-points, 512-point k-mesh for the density of states, spin-polarised): 72 s on 16 vCPUs (Intel Xeon).", "Our DFT code, r²SCAN+SOC single point with density of states (24 atoms, 64 k-points, 512-point k-mesh for the density of states): 5.9 min on 16 vCPUs (Intel Xeon).", "Together these used 13 vCPU-hours."]}}